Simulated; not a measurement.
{"formula": "Hf3ZrO8", "space_group": "P1", "property": "point defect", "of": {"defect": "Hf vacancy", "site": ["Hf", "1a", 0, 0.5007, 0.4353]}, "method": {"name": "r²SCAN supercell at one k-point, searched from several starting structures in PBEsol, corrected for its size, and set against HSE06's band edges", "program": "VASP 6.6.1, with our DFT code for the band edges and the permittivity, and pydefect 0.10.1 for the correction", "known_error": "This sort of defect wasn't checked systematically, but donors' levels deeper than 0.1 eV were 0.4 eV from measured ones on average, and anion vacancies' 0.6 eV; formation energies were 0.5 eV off for Schottky and Frenkel pairs, nearly all in halides, and a like calculation of neutral oxygen vacancies was 0.8 eV off."}, "notes": ["At a charge of −2 or above, the vacancy's holes can bond the anions around it in many ways. So further starting structures brought those anions together, or moved one towards the empty site. The most promising new structures, if any, were also relaxed in r²SCAN, and count where it finds them clearly lower. A still lower one isn't ruled out.", "The remaining notes are on the crystal's structure and ground state.", "The gap in r²SCAN is typically 20 to 30% too narrow, by our tests."], "caution": "Some of these results are doubtful; see the notes after them.", "structure": {"cell": {"a": 5.041, "b": 5.069, "c": 5.256, "alpha": 90.09, "beta": 90.01, "gamma": 90.15}, "sites": [["Hf", "1a", 0, 0, 0], ["Hf", "1a", 0, 0.5007, 0.4353], ["Hf", "1a", 0.5346, 0.5004, 0.9356], ["Zr", "1a", 0.5329, 0.0008, 0.4989], ["O", "1a", 0.1954, 0.1417, 0.3358], ["O", "1a", 0.2008, 0.6429, 0.1035], ["O", "1a", 0.3369, 0.1406, 0.8374], ["O", "1a", 0.3373, 0.6371, 0.6027], ["O", "1a", 0.7301, 0.2514, 0.1981], ["O", "1a", 0.7312, 0.7498, 0.2353], ["O", "1a", 0.8069, 0.2504, 0.7001], ["O", "1a", 0.8076, 0.7491, 0.7367]], "relaxed_in": "r²SCAN", "starting_structure": "an ordered model of a disordered alloy, made by putting other elements into a structure from the Materials Project or the Crystallography Open Database and relaxing it with the learned potential PET-OMat"}, "values": {"host_band_gap_eV": 5.78, "stable_charges": null, "transition_levels": [{"charges": "+2/+1", "above_valence_band_eV": null, "below_conduction_band_eV": null}, {"charges": "+1/0", "above_valence_band_eV": 1.29, "below_conduction_band_eV": 4.49}, {"charges": "0/-1", "above_valence_band_eV": 1.36, "below_conduction_band_eV": 4.42}, {"charges": "-1/-2", "above_valence_band_eV": 1.66, "below_conduction_band_eV": 4.12}, {"charges": "-2/-4", "above_valence_band_eV": 1.75, "below_conduction_band_eV": 4.03}], "formation_energy_with_fermi_level_at_valence_band_top_eV": {"+2": null, "+1": 5.67, "0": 6.96, "-1": 8.33, "-2": 9.98, "-4": 13.49}, "formation_energy_with_fermi_level_in_mid_gap_eV": 1.93, "growth_for_these_energies": {"favours_the_defect": "most", "chemical_potentials_from_elements_at_0_K_eV": {"Hf": -9.21}, "in_equilibrium_with": ["the phases into which the crystal would decompose, in its place", "O₂ gas at 1000 K and 1 bar", "solid HfO₂ from the Materials Project"]}, "opposite_growth": {"chemical_potentials_from_elements_at_0_K_eV": {"Hf": -0.57}, "in_equilibrium_with": ["the phases into which the crystal would decompose, in its place", "solid HfO₂ from the Materials Project", "solid ZrO₂ from the Materials Project", "solid ZrO (structure by analogy)"], "adds_to_formation_energy_eV": 8.63}, "unpaired_electrons": {"+2": 0, "+1": 1, "0": 0, "-1": 1, "-2": 0, "-4": 0}}, "ground_state": {"method": "r²SCAN", "program": "our DFT code", "energy_above_hull_meV_per_atom": 20, "magnetic_order": "none"}, "repeats": [{"of": "the study of a defect", "report": ["Where the record gives no value, any figure that this repeat has for it isn't a value either.", "With r²SCAN, our DFT code recomputed the charge states that are stable or nearly so, on VASP's structures, with its own PAW files and elemental energies. The conditions of growth, the permittivity and HSE06's shift of the band edges weren't recomputed. Our DFT code's orbitals weren't examined, so VASP's runs decide which states count, and which of them move with a band edge. VASP's values are in brackets. Counting from the valence-band top, it has (+4/+3) at 0.22 eV; (+3/+1) at 0.78 eV; (+1/−1) at 1.39 eV; (−1/−2) at 1.74 eV; (−2/−4) at 1.79 eV, where VASP has (+4/+3) at 0.13 eV; (+3/+1) at 0.75 eV; (+1/0) at 1.29 eV; (0/−1) at 1.37 eV; (−1/−2) at 1.66 eV; (−2/−4) at 1.75 eV. The defect's formation energy in mid-gap is 1.82 eV (1.93 eV), and its emission peaks at 2.55 eV (2.54 eV). The band is 0.76 eV wide (0.77 eV) at 300 K, but that keeps the phonons' energy from VASP's forces. The light is that of the transition that was picked from VASP's levels, and its relaxation is 1.50 eV (1.53 eV).", "The light's figures are only for information in both codes.", "The repeat doesn't remove any doubt that the notes give."], "run_times": {"this_calculation": ["Our DFT code, r²SCAN single point, 4 runs (1 k-point): from 27 s (95 atoms, charged cell) to 84 s (95 atoms, spin-polarised, charged cell) on 4 vCPUs (AMD EPYC), summing to 3.1 min.", "pydefect, finite-size charge corrections, 9 runs: 3 to 4 s each on 4 vCPUs (AMD EPYC), summing to 28 s.", "Our DFT code, r²SCAN single point, 7 runs (95 atoms, 1 k-point): from 38 s (charged cell) to 78 s (spin-polarised, charged cell) on 4 vCPUs (AMD EPYC), summing to 6.4 min.", "Our DFT code, r²SCAN single point with band energies, 2 runs (12 atoms, 128 k-points): 20 s (bands at 26 k-points) and 24 s (bands at 18 k-points) on 4 vCPUs (AMD EPYC).", "Together these used 43 vCPU-minutes."]}}], "notes_on_the_results": {"notes": ["Charges from +4 to −4 were calculated, in a supercell of 96 atoms whose images lie 10.5 Å apart. There, at one mean-value k-point, away from Γ, VASP relaxed 99 defect structures with PBEsol, and then, with r²SCAN, the best at each charge that the defect held. A relaxation stops, often at its first step in the second functional, once it is predicted to gain under 4 meV more in the first or 8 meV in the second, and that gain is counted. One that runs out of steps may have up to 50 meV left. The size correction (after Kumagai and Oba) uses a static permittivity of 20 to 25 by axis. Of three sites it is on the one that is lowest at a charge of −4, by 0.06 and 0.07 eV in PBEsol. Its other charges were started only there, and on another site its levels may differ.", "Aligned by the mean electrostatic potential, HSE06's valence-band top lies 0.72 eV below r²SCAN's, and its conduction-band bottom 0.43 eV above r²SCAN's, whose gap is 4.63 eV with the supercell's settings. These values leave out spin–orbit coupling, which narrows the ground state's gap by 0.03 eV. Unless it is said below, a deep level stays put while those edges move, so its depth changes by that edge's shift.", "The level (−2/−4) takes more than one electron at once, but there the charge −3 lies 0.04 eV higher with its hole self-trapped (and its self-interaction taken out), so near that a negative U isn't shown.", "At a charge of −4, its 7 nearest O (at first 2.03 to 2.24 Å away) move by 0.1 to 0.5 Å outwards. At a charge of −2, one O atom nearby moves 1.0 Å, and then has 1 O at 1.50 Å, while one other O atom moves 0.6 Å away from the site. At a charge of −1, with one unpaired electron and 87% of the atoms' spin on two O, one O atom nearby moves 1.1 Å, and then has 1 O at 1.36 Å, while one other O atom moves 0.6 Å away from the site. At a charge of 0, one O atom nearby moves 1.9 Å, into the empty site, and then has 2 O at 1.48 Å. At a charge of +1, with one unpaired electron and 80% of the atoms' spin on two O, one O atom nearby moves 2.0 Å, into the empty site, and then has 2 O at 1.33 to 1.41 Å.", "At a charge of +2 it or the atoms near it can rearrange, but the best such structure that was found misses being stable by 0.35 eV where it comes nearest: one O atom nearby moves 2.6 Å, into the empty site, and then has 2 O at 1.37 to 1.40 Å.", "These energies put the crystal 20 meV per atom above its competing phases of other formulas, which is within the functional's error, so it is taken as level with them, which narrows the chemical potentials' range or fixes them.", "The following capture's numbers are only for information, and aren't settled, since one of its two states is never stable. At a charge of −3 the defect can capture an electron from the conduction-band bottom, which frees 4.07 eV. The atoms then move, by 3.4 amu^½ Å in mass-weighted distance, and give 1.53 eV to phonons, so the emission peaks at 2.54 eV. Of that relaxation, 0.41 eV is the correction for the cell's size, mostly for the ions' polarisation beyond it. The motion and its forces are only those within the cell. By the forces that set off that motion, the phonons' mean energy is 56 meV, and so the Huang–Rhys factor is 27. That makes the band 0.69 eV wide at half its height in the cold, and 0.77 eV at 300 K. The two states' parabolas cross 1.1 eV up, which is the classical barrier to capture without light. Any error in HSE06's gap passes into these energies. This capture is at the level (−3/−4), 1.71 eV above the valence-band top and 4.07 eV below the conduction-band bottom. That isn't among the levels above, since the state at a charge of −3 misses being stable by 0.04 eV where it comes nearest. In that state the hole traps itself. 66% of its orbital is on one O, with 16% on another O nearby. The first O's bond to Zr, of 1.95 Å, lengthens by 0.19 Å, and its bond to Hf, of 1.98 Å, lengthens by 0.10 Å. The O moves 0.23 Å relative to those neighbours.", "At a charge of +3, but for the move of the valence-band top to HSE06's, holes are bound hardly more deeply than in the perfect crystal, if at all, and may lie on the host. So that charge isn't counted. The closed shell at a charge of +2 came out unstable beside a stable open one, from whose structure it wasn't started. So a lower form or spin of it may have been missed, and its energy and levels aren't settled. With the Fermi level at the valence-band top, Zr on Hf's site and a distant vacancy of Zr together cost 0.6 eV less, so there this vacancy may turn into such a pair. Whether a charge more positive than +2 is stable isn't known, since that turns on an energy that this method can't give.", "These numbers aren't settled, and are only for information. The charges that came out stable are +4, +3, +1, 0, −1, −2 and −4. With the Fermi level at the valence-band top, the formation energy came out at 4.04 eV at a charge of +4, 4.17 eV at +3 and 5.27 eV at +2. Counted from the valence-band top, the runs put the level (+4/+3) at 0.13 eV and the level (+3/+1) at 0.75 eV.", "With the Fermi level at the valence-band top, the formation energy is 11.77 eV at a charge of −3. By these runs that charge is never stable.", "O₂ is taken as no richer than at 1000 K and 1 bar, and all else is at 0 K. With the Fermi level less than 2.41 eV below the conduction-band bottom its energy is below zero, so it would form until it had pushed the Fermi level back.", "The size correction reaches 2.0 eV, so the energy at a charge of −4 is less sure. The charge 0 is stable by only 0.04 eV, which is within this method's error, so it may not be stable at all. Only the nearest neighbours are listed, so longer bonds may be left out. HSE06 often makes so wide a gap too narrow, by a few tenths of an eV or, in the widest, by over 2 eV, so levels may lie further from one edge or both than is given, and one just inside the true gap may be missed. The edges' error also passes into the formation energies of charged states, and of those with a shallow or localised carrier."]}, "run_times": {"this_property": ["Our DFT code, r²SCAN single point (12 atoms, 90 k-points): 11 s on 4 vCPUs (AMD EPYC).", "Our DFT code, HSE06 single point with band energies (12 atoms, 36 k-points, bands at 2 k-points): 37 s on 16 vCPUs (AMD EPYC).", "Our DFT code, r²SCAN single point with band energies (12 atoms, 128 k-points, bands at 4 k-points): 13 s on 4 vCPUs (AMD EPYC).", "Our DFT code, r²SCAN DFPT Γ-point phonons, permittivity and Born charges with their ground state (12 atoms, 90 k-points, further k-points of its own for the field's response): 76 s on 16 vCPUs (Intel Xeon).", "pydefect, finite-size charge corrections, 104 runs: 2 to 3 s each on 4 vCPUs, summing to 3.8 min.", "Its runs, timed or not, include those on the perfect crystal, and any on an element, but not those behind its hull of competing phases."]}}